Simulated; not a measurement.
{"material": "CoGa on GaAs(110)", "family": "semiconductors under one contact", "design": {"semiconductor": "GaAs", "face": "(110)", "contact": "CoGa"}, "name": "CoGa on GaAs(110)", "semiconductor": "GaAs", "semiconductor_face": "(110)", "contact": "CoGa", "contact_structure": "CsCl type", "contact_space_group": "Pm-3m", "spin": "collinear, started from parallel moments", "terminating_element": null, "segregated_element": null, "method": "Periodic cells of alternating semiconductor and contact, each with two interfaces and its own orientation of the contact, which takes the strain. The learned potential PET-MAD chose each cell's endings and arrangement. Our DFT code then relaxed all but the semiconductor's middle in r²SCAN (PAW, 480 eV). A barrier joins r²SCAN's Fermi level to the bulk's HSE06 band edges through the electrostatic potential in that middle, with spin–orbit coupling in the valence edge. It and the interface energy are means of the cell's two interfaces. The interface energy is against the bulk semiconductor and the strained contact, whose strain energy is r²SCAN's, at the chemical potentials given, which are in the middle of any range that is left free, and against the pure element for any added atoms. What any stress in that crystal adds to their difference is taken out. The comparison with measurements doesn't test that strain energy. The interface energy with no reservoir has each cell at the potentials that favour it least, of those that the two crystals allow. A relaxation has settled once its forces are under 0.12 eV/Å and the next step promises under 0.03 eV, or once they are under 0.35 eV/Å and two steps have gained under 0.03 eV.", "check_against_measurements": {"summary": "The calculated electron barriers were compared with 84 published values, for cleanly laid metals and a few silicides on 16 semiconductors, and their difference between two semiconductors under one contact was 0.42 eV off (root mean square), or 0.38 eV without two partly finished cases. Diamond, SiC, GaN and ZnO were then set aside, as their barriers had been 0.6 to 1.2 eV off in separate checks of changing the contact, and on the other eleven it was 0.30 eV off, against 0.58 eV for predicting none, with barriers that were 0.16 eV too low on average, and nearly 0.4 eV on ZnS, ZnTe and CdTe. The difference between two contacts on one III–V crystal was worse than predicting none, and so was that between two nitrides or other such compounds on Si or Ge. On Ge, counting a later comparison, six of the seven contacts that were calculated under 0.35 eV measure 0.49 to 0.60. The ordered alloys, InAs, GaSb, AlSb, AlP, BP, BAs, BeTe, CdSe, the polar faces of CdS, compound contacts on any of these but Si and Ge, hole barriers, interface energies and the effect of changing the face are unchecked.", "properties": {"electron barrier": {"bar": "missed, with an error in a change of 0.42 eV, against a bar of 0.40 and 1.50 for predicting no change, once two partly finished cases are counted", "least_change_taken_as_resolved": "0.45 eV"}}, "failed": {"a barrier's change between two contacts on one III–V crystal": "an error in a change of 0.22 eV, against a bar of 0.40 and 0.17 for predicting no change", "a barrier's change between two nitrides or other such compounds on Si or Ge": "an error in a change of 0.36 eV, against a bar of 0.40 and 0.26 for predicting no change"}}, "notes": ["arsenic's chemical potential is against its layers as r²SCAN relaxed them, which lie much further apart than in grey arsenic", "every interface is clean and at 0 K; the search lets the outer 3 to 4 Å of each crystal mix, which for a reactive metal can take up most or all of the contact, as that may be only 11 Å thick", "the search is short and can miss the lowest arrangement, and the barriers have no image lowering or band bending", "the k-mesh is shifted to leave out the zone's centre, so states at a band's very edge aren't sampled; a negative barrier means that the Fermi level lies in the band, and its size is rough", "VASP supplied the band edges' small steps from the k-mesh to the true extrema, and the spin–orbit shift"], "electron_barrier_eV": 0.81, "hole_barrier_eV": 0.41, "hse06_band_gap_eV": 1.23, "interface_energy_J_per_m2": 0.78, "interface_energy_with_no_reservoir_J_per_m2": 0.97, "values_are": "means over the cells", "cells_without_a_result": 0, "barrier_standard_error_eV": 0.07, "barrier_standard_error_is": "from the 0.14 eV by which such a contact's cells usually scatter", "chemical_potentials_against_the_elements_eV": {"Ga": -0.18, "As": -0.72, "Co": -0.18}, "cells": [{"contact_face": "(110)", "contact_strains_percent": [-0.6, -0.6], "area_angstrom2": 45.5, "formula": "As28Co20Ga56", "electron_barrier_eV": 0.71, "hole_barrier_eV": 0.51, "interface_energy_J_per_m2": 0.73, "k_mesh": [4, 4, 1], "largest_force_eV_per_angstrom": 0.021, "relaxation_settled": true, "thickest_mixed_layer_angstrom": 0.0, "contact_atoms": 48, "contact_atoms_over_3.6_angstrom_from_the_semiconductors": 40, "structure_from_the_learned_potential": {"lattice_angstrom": [[4.01, 5.671, 0.0], [-4.01, 5.671, 0.0], [2.004, 2.832, 42.485]], "species": ["Ga", "Ga", "Ga", "Ga", "Co", "Co", "Co", "Co", "Ga", "Ga", "Ga", "Ga", "As", "As", "Ga", "Ga", "Ga", "Ga", "As", "As", "As", "As", "Ga", "Ga", "Ga", "Ga", "As", "As", "Ga", "As", "Ga", "As", "Ga", "As", "Ga", "As", "Ga", "As", "Ga", "As", "Ga", "As", "Ga", "As", "Ga", "As", "Ga", "As", "Ga", "As", "Ga", "As", "Ga", "As", "Ga", "As", "As", "As", "Ga", "Ga", "Ga", "Ga", "As", "As", "As", "As", "Ga", "Ga", "Ga", "Ga", "Ga", "Ga", "Co", "Co", "Co", "Co", "Ga", "Ga", "Ga", "Ga", "Co", "Co", "Co", "Co", "Ga", "Ga", "Ga", "Ga", "Co", "Co", "Co", "Co", "Ga", "Ga", "Ga", "Ga", "Co", "Co", "Co", "Co", "Ga", "Ga", "Ga", "Ga"], "cartesian_positions_angstrom": [[0.972, 1.929, -18.215], [0.972, 7.599, -18.215], [1.031, 4.793, -18.205], [-2.979, 4.793, -18.205], [-1.005, 6.198, -18.164], [3.005, 6.198, -18.164], [-1.008, 3.364, -18.151], [-1.008, 9.035, -18.151], [2.733, 7.655, -16.255], [-1.277, 7.655, -16.255], [-0.689, 4.716, -16.23], [-0.689, 10.387, -16.23], [1.986, 7.06, -14.018], [-2.024, 7.06, -14.018], [-0.032, 5.565, -14.037], [-0.033, 11.235, -14.037], [2.015, 8.52, -12.034], [-1.995, 8.52, -12.034], [0.014, 4.242, -12.008], [0.014, 9.913, -12.008], [2.01, 7.084, -10.039], [-2.0, 7.084, -10.039], [0.004, 11.344, -10.008], [0.004, 5.673, -10.008], [2.007, 8.503, -8.02], [-2.003, 8.503, -8.02], [0.002, 9.918, -8.018], [0.002, 4.248, -8.018], [0.0, 0.0, -6.015], [-2.005, 7.088, -6.015], [0.0, 5.671, -6.015], [2.005, 7.088, -6.015], [2.005, 2.835, -4.01], [0.0, 9.924, -4.01], [-2.005, 2.835, -4.01], [0.0, 4.253, -4.01], [-4.01, 5.671, -2.005], [-2.005, 7.088, -2.005], [0.0, 5.671, -2.005], [2.005, 7.088, -2.005], [2.005, 2.835, 0.0], [0.0, 9.924, 0.0], [-2.005, 2.835, 0.0], [0.0, 4.253, 0.0], [0.0, 0.0, 2.005], [-2.005, 7.088, 2.005], [0.0, 5.671, 2.005], [2.005, 7.088, 2.005], [-2.005, 8.506, 4.01], [0.0, 9.924, 4.01], [-2.005, 2.835, 4.01], [0.0, 4.253, 4.01], [0.0, 0.0, 6.015], [-2.005, 7.088, 6.015], [0.0, 5.671, 6.015], [2.005, 7.088, 6.015], [-0.002, 9.923, 8.035], [-0.002, 4.252, 8.035], [2.002, 8.512, 8.005], [-2.007, 8.512, 8.005], [-0.001, 11.358, 10.031], [-0.001, 5.688, 10.031], [2.007, 7.08, 10.005], [-2.003, 7.08, 10.005], [-0.038, 9.894, 12.013], [-0.038, 4.223, 12.013], [-2.056, 8.403, 12.032], [1.954, 8.403, 12.032], [0.717, 4.811, 14.249], [0.717, 10.481, 14.249], [-2.706, 7.545, 14.222], [1.303, 7.545, 14.222], [0.987, 6.195, 16.144], [-3.022, 6.195, 16.144], [0.989, 3.36, 16.157], [0.989, 9.031, 16.157], [-1.043, 4.76, 16.207], [2.967, 4.76, 16.207], [-0.984, 7.623, 16.193], [-0.984, 1.952, 16.193], [-1.017, 3.355, 18.248], [-1.017, 6.192, 18.233], [-1.017, 9.025, 18.248], [2.993, 6.192, 18.233], [0.99, 1.939, 18.212], [0.986, 4.774, 18.217], [0.99, 7.61, 18.212], [-3.023, 4.774, 18.217], [0.99, 9.026, 20.239], [-3.02, 6.192, 20.239], [0.99, 3.356, 20.239], [0.99, 6.192, 20.239], [-1.014, 1.936, 20.238], [-1.015, 4.777, 20.238], [-1.014, 7.607, 20.238], [2.995, 4.777, 20.238], [-1.013, 9.026, 22.227], [2.998, 6.192, 22.242], [-1.013, 3.356, 22.227], [-1.012, 6.192, 22.242], [0.994, 7.611, 22.264], [-3.019, 4.774, 22.26], [0.994, 1.94, 22.264], [0.991, 4.774, 22.26]]}, "structure_relaxed_in_r2scan": {"lattice_angstrom": [[4.01, 5.671, 0.0], [-4.01, 5.671, 0.0], [2.0, 2.83, 42.5]], "species": ["Ga", "Ga", "Ga", "Ga", "Co", "Co", "Co", "Co", "Ga", "Ga", "Ga", "Ga", "As", "As", "Ga", "Ga", "Ga", "Ga", "As", "As", "As", "As", "Ga", "Ga", "Ga", "Ga", "As", "As", "Ga", "As", "Ga", "As", "Ga", "As", "Ga", "As", "Ga", "As", "Ga", "As", "Ga", "As", "Ga", "As", "Ga", "As", "Ga", "As", "Ga", "As", "Ga", "As", "Ga", "As", "Ga", "As", "As", "As", "Ga", "Ga", "Ga", "Ga", "As", "As", "As", "As", "Ga", "Ga", "Ga", "Ga", "Ga", "Ga", "Co", "Co", "Co", "Co", "Ga", "Ga", "Ga", "Ga", "Co", "Co", "Co", "Co", "Ga", "Ga", "Ga", "Ga", "Co", "Co", "Co", "Co", "Ga", "Ga", "Ga", "Ga", "Co", "Co", "Co", "Co", "Ga", "Ga", "Ga", "Ga"], "cartesian_positions_angstrom": [[0.964, 1.932, -18.239], [0.964, 7.602, -18.239], [1.028, 4.795, -18.229], [-2.982, 4.795, -18.229], [-1.01, 6.202, -18.139], [3.0, 6.202, -18.139], [-1.014, 3.363, -18.142], [-1.014, 9.033, -18.142], [2.722, 7.664, -16.255], [-1.288, 7.664, -16.255], [-0.684, 4.719, -16.235], [-0.684, 10.39, -16.235], [1.983, 7.06, -14.003], [-2.026, 7.06, -14.003], [-0.034, 5.56, -14.036], [-0.034, 11.23, -14.036], [2.02, 8.518, -12.024], [-1.99, 8.518, -12.024], [0.018, 4.243, -11.986], [0.018, 9.914, -11.986], [2.009, 7.088, -10.03], [-2.001, 7.088, -10.03], [0.003, 11.342, -10.007], [0.003, 5.672, -10.007], [2.007, 8.5, -8.023], [-2.002, 8.5, -8.023], [0.003, 9.924, -8.012], [0.003, 4.254, -8.012], [0.0, 0.0, -6.015], [-2.005, 7.088, -6.015], [0.0, 5.671, -6.015], [2.005, 7.088, -6.015], [2.005, 2.835, -4.01], [0.0, 9.924, -4.01], [-2.005, 2.835, -4.01], [0.0, 4.253, -4.01], [-4.01, 5.671, -2.005], [-2.005, 7.088, -2.005], [0.0, 5.671, -2.005], [2.005, 7.088, -2.005], [2.005, 2.835, 0.0], [0.0, 9.924, 0.0], [-2.005, 2.835, 0.0], [0.0, 4.253, 0.0], [0.0, 0.0, 2.005], [-2.005, 7.088, 2.005], [0.0, 5.671, 2.005], [2.005, 7.088, 2.005], [-2.005, 8.506, 4.01], [0.0, 9.924, 4.01], [-2.005, 2.835, 4.01], [0.0, 4.253, 4.01], [0.0, 0.0, 6.015], [-2.005, 7.088, 6.015], [0.0, 5.671, 6.015], [2.005, 7.088, 6.015], [-0.002, 9.926, 8.022], [-0.002, 4.255, 8.022], [2.002, 8.51, 8.006], [-2.008, 8.51, 8.006], [0.008, 11.355, 10.017], [0.008, 5.684, 10.017], [2.015, 7.079, 9.981], [-1.994, 7.079, 9.981], [-0.03, 9.896, 11.994], [-0.03, 4.225, 11.994], [-2.048, 8.395, 12.029], [1.962, 8.395, 12.029], [0.709, 4.827, 14.246], [0.709, 10.497, 14.246], [-2.699, 7.552, 14.226], [1.311, 7.552, 14.226], [0.983, 6.194, 16.133], [-3.027, 6.194, 16.133], [0.986, 3.362, 16.13], [0.986, 9.032, 16.13], [-1.05, 4.762, 16.228], [2.96, 4.762, 16.228], [-0.985, 7.626, 16.218], [-0.985, 1.956, 16.218], [-1.019, 3.357, 18.253], [-1.018, 6.194, 18.232], [-1.019, 9.027, 18.253], [2.991, 6.194, 18.232], [0.989, 1.941, 18.203], [0.984, 4.775, 18.204], [0.989, 7.612, 18.203], [-3.026, 4.775, 18.204], [0.99, 9.03, 20.245], [-3.018, 6.191, 20.245], [0.99, 3.359, 20.245], [0.991, 6.191, 20.245], [-1.014, 1.935, 20.244], [-1.016, 4.78, 20.244], [-1.014, 7.606, 20.244], [2.993, 4.78, 20.244], [-1.016, 9.027, 22.236], [2.994, 6.194, 22.256], [-1.016, 3.356, 22.236], [-1.016, 6.194, 22.256], [0.991, 7.612, 22.287], [-3.024, 4.774, 22.285], [0.991, 1.941, 22.287], [0.986, 4.774, 22.285]]}}, {"contact_face": "(110)", "contact_strains_percent": [-0.6, -0.6], "area_angstrom2": 68.2, "formula": "As38Co37Ga81", "electron_barrier_eV": 0.76, "hole_barrier_eV": 0.47, "interface_energy_J_per_m2": 0.87, "k_mesh": [4, 4, 1], "largest_force_eV_per_angstrom": 0.111, "relaxation_settled": true, "thickest_mixed_layer_angstrom": 0.0, "contact_atoms": 79, "contact_atoms_over_3.6_angstrom_from_the_semiconductors": 60, "structure_from_the_learned_potential": {"lattice_angstrom": [[4.01, 5.671, 0.0], [-8.019, 5.671, 0.0], [-2.2, -1.283, 40.198]], "species": ["Ga", "Ga", "Ga", "Ga", "Co", "Co", "Ga", "Co", "Ga", "Co", "Co", "Co", "Co", "Co", "Ga", "Ga", "Ga", "Ga", "Ga", "Ga", "Ga", "Ga", "As", "As", "Ga", "As", "As", "As", "As", "Ga", "Ga", "Ga", "Ga", "Ga", "Ga", "As", "As", "As", "Ga", "As", "Ga", "As", "Ga", "As", "Ga", "As", "Ga", "As", "Ga", "As", "Ga", "As", "Ga", "As", "Ga", "As", "Ga", "As", "Ga", "As", "Ga", "As", "Ga", "As", "Ga", "As", "Ga", "As", "Ga", "As", "Ga", "As", "Ga", "As", "Ga", "As", "Ga", "As", "Ga", "As", "As", "As", "As", "Ga", "Ga", "Ga", "As", "Ga", "Ga", "Ga", "As", "As", "Ga", "As", "Ga", "Ga", "As", "Ga", "Ga", "Co", "Co", "Ga", "Ga", "Ga", "Co", "Co", "Ga", "Co", "Co", "Co", "Co", "Co", "Ga", "Co", "Ga", "Co", "Ga", "Ga", "Ga", "Ga", "Co", "Co", "Co", "Co", "Co", "Co", "Ga", "Ga", "Ga", "Ga", "Ga", "Ga", "Co", "Co", "Co", "Co", "Co", "Co", "Ga", "Ga", "Ga", "Ga", "Ga", "Ga", "Co", "Co", "Co", "Co", "Co", "Co", "Ga", "Ga", "Ga", "Ga", "Ga", "Ga"], "cartesian_positions_angstrom": [[-4.88, 7.769, -16.166], [0.342, 1.122, -16.191], [1.757, 5.834, -16.141], [-1.023, 4.864, -16.107], [-1.674, 2.546, -16.225], [1.04, 3.483, -16.216], [-2.263, 8.684, -15.986], [-4.232, 10.094, -16.181], [-3.645, 3.942, -15.981], [-0.268, 7.25, -16.091], [-5.627, 5.367, -16.093], [-2.952, 6.302, -16.045], [-6.242, 7.333, -14.349], [0.313, 5.311, -14.251], [2.422, 4.034, -14.218], [-0.299, 2.85, -14.211], [1.266, 7.443, -14.075], [-3.163, 10.901, -14.052], [-1.595, 6.823, -14.011], [-4.332, 5.95, -13.996], [-6.165, 8.144, -12.154], [-1.962, 8.37, -12.095], [0.1, 4.4, -12.092], [-4.044, 4.326, -12.092], [-1.98, 2.991, -11.968], [-4.005, 9.783, -11.997], [2.032, 7.126, -10.057], [-2.015, 7.107, -9.998], [-6.011, 7.045, -9.999], [-4.008, 11.319, -10.056], [-0.001, 5.743, -10.017], [-3.999, 5.653, -10.025], [-1.988, 2.833, -8.018], [-6.023, 8.51, -8.02], [-2.008, 8.516, -8.005], [0.007, 4.267, -8.04], [-4.021, 9.923, -8.026], [-4.0, 4.243, -8.018], [-4.01, 5.671, -6.015], [-2.005, 7.088, -6.015], [0.0, 0.0, -6.015], [-6.015, 7.088, -6.015], [0.0, 5.671, -6.015], [-2.005, 1.418, -6.015], [-2.005, 8.506, -4.01], [-4.01, 4.253, -4.01], [2.005, 2.835, -4.01], [-4.01, 9.924, -4.01], [-2.005, 2.835, -4.01], [0.0, 4.253, -4.01], [-4.01, 5.671, -2.005], [-2.005, 7.088, -2.005], [0.0, 0.0, -2.005], [-6.015, 7.088, -2.005], [0.0, 5.671, -2.005], [-2.005, 1.418, -2.005], [-2.005, 8.506, 0.0], [-4.01, 4.253, 0.0], [2.005, 2.835, 0.0], [-4.01, 9.924, 0.0], [-2.005, 2.835, 0.0], [0.0, 4.253, 0.0], [-4.01, 5.671, 2.005], [-2.005, 7.088, 2.005], [0.0, 0.0, 2.005], [-6.015, 7.088, 2.005], [0.0, 5.671, 2.005], [-2.005, 1.418, 2.005], [-2.005, 8.506, 4.01], [-4.01, 4.253, 4.01], [2.005, 2.835, 4.01], [-4.01, 9.924, 4.01], [-2.005, 2.835, 4.01], [0.0, 4.253, 4.01], [-4.01, 5.671, 6.015], [-2.005, 7.088, 6.015], [0.0, 0.0, 6.015], [-6.015, 7.088, 6.015], [0.0, 5.671, 6.015], [-2.005, 1.418, 6.015], [-3.975, 4.207, 7.948], [-4.029, 9.973, 8.047], [-0.012, 4.245, 8.056], [-5.995, 8.532, 8.003], [-2.018, 8.54, 8.01], [-2.007, 2.765, 8.067], [-5.917, 6.908, 9.887], [-3.884, 5.403, 10.055], [3.896, 5.822, 10.016], [0.025, 5.766, 10.005], [-2.039, 7.115, 10.031], [1.92, 7.299, 10.252], [-3.143, 3.809, 11.882], [-4.03, 9.993, 11.972], [-1.811, 8.528, 12.029], [-5.442, 7.741, 12.047], [-0.195, 4.371, 12.13], [0.169, 2.493, 13.766], [1.569, 7.32, 13.798], [-1.837, 4.236, 13.875], [-0.396, 8.805, 13.883], [-3.825, 5.663, 13.913], [-1.175, 6.553, 13.913], [-2.372, 10.299, 13.993], [3.539, 5.835, 14.009], [0.758, 5.059, 14.101], [-5.264, 9.288, 14.15], [-5.81, 6.958, 14.147], [-1.144, 2.188, 15.953], [0.174, 6.948, 16.007], [-2.464, 5.963, 16.035], [-5.127, 5.044, 16.041], [-1.833, 8.344, 15.902], [-3.795, 9.765, 16.08], [-3.138, 3.614, 15.939], [1.489, 3.128, 16.091], [-0.506, 4.541, 16.004], [-4.417, 7.42, 15.985], [2.185, 5.517, 16.024], [-7.181, 6.442, 16.037], [3.524, 5.982, 18.05], [-0.473, 8.818, 18.006], [0.852, 5.032, 18.03], [-5.816, 6.922, 18.044], [-3.133, 7.87, 18.016], [-1.818, 4.068, 18.024], [0.174, 2.66, 18.027], [-3.81, 5.504, 18.024], [1.524, 7.399, 17.99], [-5.152, 9.283, 18.035], [-2.464, 10.234, 18.036], [-1.142, 6.453, 18.008], [-3.806, 9.756, 20.044], [0.183, 6.92, 20.01], [1.535, 3.141, 20.029], [-5.149, 5.033, 20.045], [-2.487, 5.977, 20.032], [-1.151, 2.193, 20.016], [-7.148, 6.45, 20.036], [-3.16, 3.612, 20.026], [2.193, 5.502, 20.027], [-4.47, 7.396, 20.041], [-1.813, 8.34, 20.036], [-0.485, 4.555, 20.021], [-3.147, 7.863, 22.075], [0.854, 5.024, 22.003], [-5.8, 6.919, 22.027], [-0.491, 8.818, 22.029], [-1.82, 4.076, 22.01], [3.539, 5.985, 22.002], [-2.476, 10.225, 22.09], [1.516, 7.396, 22.012], [-5.126, 9.286, 22.047], [-3.818, 5.501, 22.094], [-1.171, 6.444, 22.034], [0.2, 2.668, 22.026]]}, "structure_relaxed_in_r2scan": {"lattice_angstrom": [[4.01, 5.671, 0.0], [-8.019, 5.671, 0.0], [-2.21, -1.233, 40.268]], "species": ["Ga", "Ga", "Ga", "Ga", "Co", "Co", "Ga", "Co", "Ga", "Co", "Co", "Co", "Co", "Co", "Ga", "Ga", "Ga", "Ga", "Ga", "Ga", "Ga", "Ga", "As", "As", "Ga", "As", "As", "As", "As", "Ga", "Ga", "Ga", "Ga", "Ga", "Ga", "As", "As", "As", "Ga", "As", "Ga", "As", "Ga", "As", "Ga", "As", "Ga", "As", "Ga", "As", "Ga", "As", "Ga", "As", "Ga", "As", "Ga", "As", "Ga", "As", "Ga", "As", "Ga", "As", "Ga", "As", "Ga", "As", "Ga", "As", "Ga", "As", "Ga", "As", "Ga", "As", "Ga", "As", "Ga", "As", "As", "As", "As", "Ga", "Ga", "Ga", "As", "Ga", "Ga", "Ga", "As", "As", "Ga", "As", "Ga", "Ga", "As", "Ga", "Ga", "Co", "Co", "Ga", "Ga", "Ga", "Co", "Co", "Ga", "Co", "Co", "Co", "Co", "Co", "Ga", "Co", "Ga", "Co", "Ga", "Ga", "Ga", "Ga", "Co", "Co", "Co", "Co", "Co", "Co", "Ga", "Ga", "Ga", "Ga", "Ga", "Ga", "Co", "Co", "Co", "Co", "Co", "Co", "Ga", "Ga", "Ga", "Ga", "Ga", "Ga", "Co", "Co", "Co", "Co", "Co", "Co", "Ga", "Ga", "Ga", "Ga", "Ga", "Ga"], "cartesian_positions_angstrom": [[-4.903, 7.764, -16.178], [0.332, 1.117, -16.195], [1.731, 5.821, -16.15], [-1.037, 4.854, -16.118], [-1.686, 2.532, -16.246], [1.035, 3.475, -16.241], [-2.276, 8.677, -16.014], [-4.248, 10.094, -16.185], [-3.668, 3.926, -16.02], [-0.295, 7.224, -16.089], [-5.648, 5.369, -16.106], [-2.985, 6.293, -16.03], [-6.242, 7.313, -14.338], [0.283, 5.297, -14.221], [2.383, 4.016, -14.24], [-0.302, 2.841, -14.244], [1.245, 7.466, -14.128], [-3.164, 10.86, -14.089], [-1.621, 6.829, -14.021], [-4.351, 5.877, -14.009], [-6.156, 8.148, -12.145], [-1.974, 8.353, -12.099], [0.076, 4.364, -12.076], [-4.051, 4.319, -12.078], [-2.007, 2.925, -11.982], [-4.01, 9.802, -12.001], [2.019, 7.105, -10.031], [-2.016, 7.105, -9.983], [-6.012, 7.047, -9.982], [-4.008, 11.321, -10.045], [-0.014, 5.725, -10.009], [-4.0, 5.655, -10.012], [-1.994, 2.835, -8.016], [-6.023, 8.51, -8.015], [-2.015, 8.519, -8.001], [0.004, 4.262, -8.032], [-4.025, 9.927, -8.021], [-4.004, 4.242, -8.013], [-4.01, 5.671, -6.015], [-2.005, 7.088, -6.015], [0.0, 0.0, -6.015], [-6.015, 7.088, -6.015], [0.0, 5.671, -6.015], [-2.005, 1.418, -6.015], [-2.005, 8.506, -4.01], [-4.01, 4.253, -4.01], [2.005, 2.835, -4.01], [-4.01, 9.924, -4.01], [-2.005, 2.835, -4.01], [0.0, 4.253, -4.01], [-4.01, 5.671, -2.005], [-2.005, 7.088, -2.005], [0.0, 0.0, -2.005], [-6.015, 7.088, -2.005], [0.0, 5.671, -2.005], [-2.005, 1.418, -2.005], [-2.005, 8.506, 0.0], [-4.01, 4.253, 0.0], [2.005, 2.835, 0.0], [-4.01, 9.924, 0.0], [-2.005, 2.835, 0.0], [0.0, 4.253, 0.0], [-4.01, 5.671, 2.005], [-2.005, 7.088, 2.005], [0.0, 0.0, 2.005], [-6.015, 7.088, 2.005], [0.0, 5.671, 2.005], [-2.005, 1.418, 2.005], [-2.005, 8.506, 4.01], [-4.01, 4.253, 4.01], [2.005, 2.835, 4.01], [-4.01, 9.924, 4.01], [-2.005, 2.835, 4.01], [0.0, 4.253, 4.01], [-4.01, 5.671, 6.015], [-2.005, 7.088, 6.015], [0.0, 0.0, 6.015], [-6.015, 7.088, 6.015], [0.0, 5.671, 6.015], [-2.005, 1.418, 6.015], [-3.978, 4.196, 7.937], [-4.032, 9.976, 8.041], [-0.001, 4.224, 8.043], [-5.986, 8.51, 8.014], [-2.025, 8.541, 8.01], [-2.005, 2.758, 8.068], [-5.93, 6.883, 9.89], [-3.889, 5.388, 10.049], [3.89, 5.802, 10.029], [0.029, 5.762, 9.966], [-2.025, 7.085, 10.007], [1.915, 7.303, 10.26], [-3.186, 3.77, 11.879], [-3.971, 9.866, 11.897], [-1.782, 8.469, 12.029], [-5.402, 7.68, 12.064], [-0.258, 4.503, 12.158], [0.19, 2.587, 13.888], [1.509, 7.375, 13.897], [-1.885, 4.205, 13.839], [-0.448, 8.809, 13.936], [-3.856, 5.642, 13.959], [-1.207, 6.536, 13.968], [-2.391, 10.292, 14.007], [3.533, 5.842, 13.9], [0.81, 5.072, 14.08], [-5.227, 9.278, 14.164], [-5.829, 6.962, 14.166], [-1.164, 2.228, 15.996], [0.145, 6.975, 16.033], [-2.499, 5.983, 16.069], [-5.164, 5.062, 16.054], [-1.86, 8.364, 15.951], [-3.812, 9.804, 16.093], [-3.158, 3.643, 15.965], [1.483, 3.147, 16.098], [-0.522, 4.576, 16.002], [-4.439, 7.441, 16.017], [2.183, 5.55, 16.026], [-7.215, 6.464, 16.038], [3.506, 6.013, 18.069], [-0.494, 8.851, 18.04], [0.83, 5.065, 18.038], [-5.847, 6.956, 18.063], [-3.159, 7.903, 18.053], [-1.842, 4.12, 18.06], [0.142, 2.697, 18.056], [-3.837, 5.538, 18.06], [1.51, 7.436, 18.025], [-5.17, 9.318, 18.063], [-2.493, 10.264, 18.073], [-1.17, 6.487, 18.045], [-3.833, 9.801, 20.087], [0.16, 6.954, 20.053], [1.505, 3.184, 20.07], [-5.173, 5.073, 20.095], [-2.513, 6.013, 20.084], [-1.175, 2.234, 20.07], [-7.176, 6.49, 20.082], [-3.185, 3.65, 20.074], [2.168, 5.54, 20.065], [-4.502, 7.438, 20.085], [-1.838, 8.376, 20.084], [-0.507, 4.598, 20.066], [-3.18, 7.905, 22.142], [0.828, 5.071, 22.078], [-5.82, 6.96, 22.096], [-0.529, 8.855, 22.093], [-1.845, 4.117, 22.088], [3.511, 6.024, 22.077], [-2.508, 10.267, 22.146], [1.485, 7.438, 22.058], [-5.153, 9.33, 22.096], [-3.841, 5.541, 22.156], [-1.206, 6.481, 22.09], [0.182, 2.709, 22.072]]}}, {"contact_face": "(100)", "contact_strains_percent": [-0.6, -6.3], "area_angstrom2": 45.5, "formula": "As30Co24Ga60", "electron_barrier_eV": 0.76, "hole_barrier_eV": 0.47, "interface_energy_J_per_m2": 0.66, "k_mesh": [6, 4, 1], "largest_force_eV_per_angstrom": 0.105, "relaxation_settled": true, "thickest_mixed_layer_angstrom": 0.0, "contact_atoms": 54, "contact_atoms_over_3.6_angstrom_from_the_semiconductors": 42, "structure_from_the_learned_potential": {"lattice_angstrom": [[0.0, 5.671, 0.0], [-8.019, 0.0, 0.0], [-4.007, -0.015, 44.764]], "species": ["Ga", "Ga", "Ga", "Ga", "Ga", "Ga", "Co", "Co", "Co", "Co", "Co", "Co", "Ga", "Ga", "Ga", "Ga", "Ga", "Ga", "As", "Ga", "Ga", "As", "Ga", "Ga", "As", "As", "As", "As", "Ga", "Ga", "Ga", "Ga", "As", "As", "Ga", "As", "Ga", "As", "Ga", "As", "Ga", "As", "Ga", "As", "Ga", "As", "Ga", "As", "Ga", "As", "Ga", "As", "Ga", "As", "Ga", "As", "Ga", "As", "Ga", "As", "Ga", "As", "As", "As", "Ga", "Ga", "Ga", "Ga", "As", "As", "As", "As", "Ga", "Ga", "As", "Ga", "Ga", "As", "Ga", "Ga", "Ga", "Ga", "Ga", "Ga", "Co", "Co", "Co", "Co", "Co", "Co", "Ga", "Ga", "Ga", "Ga", "Ga", "Ga", "Co", "Co", "Co", "Co", "Co", "Co", "Ga", "Ga", "Ga", "Ga", "Ga", "Ga", "Co", "Co", "Co", "Co", "Co", "Co"], "cartesian_positions_angstrom": [[-7.337, 1.96, -19.415], [-2.0, 1.958, -19.412], [-4.684, 1.96, -19.415], [-2.001, 4.788, -19.404], [-4.662, 4.79, -19.402], [-7.359, 4.79, -19.401], [-6.01, 0.506, -17.923], [-3.346, 0.563, -17.913], [-0.655, 0.563, -17.912], [-6.01, 3.412, -17.894], [-3.344, 3.346, -17.873], [-0.656, 3.346, -17.873], [-2.0, 4.813, -16.551], [-4.715, 1.947, -16.454], [-7.306, 1.947, -16.453], [-2.0, 1.974, -16.354], [-7.362, 4.754, -16.322], [-4.657, 4.753, -16.324], [-6.004, 1.601, -14.118], [-4.085, 5.554, -14.048], [-7.926, 5.56, -14.046], [-1.996, 1.277, -14.005], [-1.999, 2.827, -12.073], [-6.008, 2.873, -12.021], [-4.005, 4.248, -12.003], [0.009, 4.248, -12.004], [-6.01, 1.404, -10.044], [-2.0, 1.428, -10.039], [-0.005, 5.674, -10.008], [-3.995, 5.675, -10.009], [-6.011, 2.826, -8.028], [-2.002, 2.834, -8.019], [-8.015, 4.247, -8.015], [-4.008, 4.248, -8.016], [-4.01, 0.0, -6.015], [-6.015, 1.418, -6.015], [0.0, 0.0, -6.015], [-2.005, 1.418, -6.015], [-2.005, 2.835, -4.01], [-4.01, 4.253, -4.01], [-6.015, 2.835, -4.01], [0.0, 4.253, -4.01], [0.0, 0.0, -2.005], [-2.005, 1.418, -2.005], [-4.01, 0.0, -2.005], [-6.015, 1.418, -2.005], [-6.015, 2.835, 0.0], [0.0, 4.253, 0.0], [-2.005, 2.835, 0.0], [-4.01, 4.253, 0.0], [-4.01, 0.0, 2.005], [-6.015, 1.418, 2.005], [0.0, 0.0, 2.005], [-2.005, 1.418, 2.005], [-2.005, 2.835, 4.01], [-4.01, 4.253, 4.01], [-6.015, 2.835, 4.01], [0.0, 4.253, 4.01], [0.0, 0.0, 6.015], [-2.005, 1.418, 6.015], [-4.01, 0.0, 6.015], [-6.015, 1.418, 6.015], [-4.009, 4.245, 8.015], [-8.022, 4.245, 8.015], [-6.016, 2.832, 8.02], [-2.006, 2.824, 8.028], [-4.021, 5.671, 10.008], [-8.012, 5.67, 10.008], [-6.017, 1.423, 10.038], [-2.007, 1.401, 10.046], [-8.025, 4.243, 12.005], [-4.01, 4.242, 12.003], [-2.008, 2.866, 12.025], [-6.018, 2.826, 12.069], [-6.016, 1.278, 14.005], [-0.078, 5.556, 14.044], [-3.937, 5.55, 14.043], [-2.012, 1.584, 14.118], [-0.645, 4.743, 16.315], [-3.355, 4.745, 16.318], [-6.01, 1.961, 16.357], [-3.294, 1.936, 16.452], [-0.704, 1.934, 16.456], [-6.009, 4.8, 16.55], [-7.354, 3.336, 17.874], [-4.665, 3.334, 17.874], [-2.0, 3.401, 17.892], [-4.663, 0.552, 17.914], [-7.355, 0.55, 17.915], [-2.0, 0.493, 17.923], [-0.652, 4.776, 19.403], [-3.347, 4.776, 19.402], [-6.009, 4.774, 19.404], [-0.673, 1.947, 19.414], [-6.009, 1.945, 19.412], [-3.325, 1.947, 19.414], [-4.673, 3.36, 20.897], [-1.999, 3.364, 20.901], [-7.344, 3.36, 20.897], [-4.673, 0.524, 20.902], [-1.999, 0.521, 20.905], [-7.345, 0.524, 20.902], [-6.009, 4.777, 22.382], [-3.338, 4.777, 22.382], [-0.66, 4.777, 22.382], [-6.009, 1.943, 22.382], [-3.336, 1.944, 22.382], [-0.662, 1.943, 22.382], [-4.672, 3.36, 23.866], [-1.998, 3.364, 23.862], [-7.344, 3.36, 23.865], [-4.672, 0.523, 23.86], [-1.999, 0.52, 23.858], [-7.344, 0.523, 23.861]]}, "structure_relaxed_in_r2scan": {"lattice_angstrom": [[0.0, 5.671, 0.0], [-8.019, 0.0, 0.0], [-4.009, -0.01, 44.86]], "species": ["Ga", "Ga", "Ga", "Ga", "Ga", "Ga", "Co", "Co", "Co", "Co", "Co", "Co", "Ga", "Ga", "Ga", "Ga", "Ga", "Ga", "As", "Ga", "Ga", "As", "Ga", "Ga", "As", "As", "As", "As", "Ga", "Ga", "Ga", "Ga", "As", "As", "Ga", "As", "Ga", "As", "Ga", "As", "Ga", "As", "Ga", "As", "Ga", "As", "Ga", "As", "Ga", "As", "Ga", "As", "Ga", "As", "Ga", "As", "Ga", "As", "Ga", "As", "Ga", "As", "As", "As", "Ga", "Ga", "Ga", "Ga", "As", "As", "As", "As", "Ga", "Ga", "As", "Ga", "Ga", "As", "Ga", "Ga", "Ga", "Ga", "Ga", "Ga", "Co", "Co", "Co", "Co", "Co", "Co", "Ga", "Ga", "Ga", "Ga", "Ga", "Ga", "Co", "Co", "Co", "Co", "Co", "Co", "Ga", "Ga", "Ga", "Ga", "Ga", "Ga", "Co", "Co", "Co", "Co", "Co", "Co"], "cartesian_positions_angstrom": [[-7.329, 1.956, -19.447], [-2.003, 1.956, -19.434], [-4.689, 1.958, -19.442], [-2.003, 4.786, -19.442], [-4.658, 4.788, -19.422], [-7.359, 4.791, -19.429], [-6.01, 0.501, -17.92], [-3.346, 0.568, -17.918], [-0.653, 0.566, -17.93], [-6.011, 3.423, -17.903], [-3.348, 3.336, -17.885], [-0.655, 3.338, -17.896], [-1.999, 4.797, -16.604], [-4.721, 1.954, -16.477], [-7.306, 1.954, -16.484], [-2.0, 1.974, -16.349], [-7.368, 4.759, -16.337], [-4.65, 4.758, -16.331], [-6.01, 1.619, -14.109], [-4.124, 5.545, -14.043], [-7.896, 5.549, -14.047], [-2.002, 1.27, -13.99], [-1.999, 2.821, -12.064], [-6.009, 2.869, -11.993], [-4.004, 4.245, -11.984], [0.005, 4.246, -11.988], [-6.011, 1.398, -10.028], [-2.001, 1.434, -10.026], [-0.012, 5.675, -10.002], [-3.991, 5.676, -10.0], [-6.013, 2.828, -8.026], [-2.002, 2.84, -8.015], [-8.016, 4.25, -8.01], [-4.008, 4.249, -8.009], [-4.01, 0.0, -6.015], [-6.015, 1.418, -6.015], [0.0, 0.0, -6.015], [-2.005, 1.418, -6.015], [-2.005, 2.835, -4.01], [-4.01, 4.253, -4.01], [-6.015, 2.835, -4.01], [0.0, 4.253, -4.01], [0.0, 0.0, -2.005], [-2.005, 1.418, -2.005], [-4.01, 0.0, -2.005], [-6.015, 1.418, -2.005], [-6.015, 2.835, 0.0], [0.0, 4.253, 0.0], [-2.005, 2.835, 0.0], [-4.01, 4.253, 0.0], [-4.01, 0.0, 2.005], [-6.015, 1.418, 2.005], [0.0, 0.0, 2.005], [-2.005, 1.418, 2.005], [-2.005, 2.835, 4.01], [-4.01, 4.253, 4.01], [-6.015, 2.835, 4.01], [0.0, 4.253, 4.01], [0.0, 0.0, 6.015], [-2.005, 1.418, 6.015], [-4.01, 0.0, 6.015], [-6.015, 1.418, 6.015], [-4.01, 4.247, 8.006], [-8.022, 4.247, 8.006], [-6.016, 2.839, 8.013], [-2.006, 2.827, 8.024], [-4.026, 5.673, 9.995], [-8.006, 5.674, 9.994], [-6.016, 1.431, 10.02], [-2.006, 1.394, 10.023], [-8.02, 4.24, 11.974], [-4.01, 4.24, 11.976], [-2.005, 2.866, 11.984], [-6.015, 2.818, 12.054], [-6.016, 1.264, 13.975], [-0.119, 5.541, 14.028], [-3.894, 5.541, 14.032], [-2.007, 1.611, 14.095], [-0.64, 4.749, 16.312], [-3.359, 4.75, 16.318], [-6.008, 1.966, 16.333], [-3.298, 1.949, 16.463], [-0.711, 1.947, 16.458], [-6.007, 4.79, 16.583], [-7.356, 3.329, 17.863], [-4.664, 3.332, 17.883], [-2.0, 3.415, 17.88], [-4.663, 0.56, 17.907], [-7.359, 0.56, 17.896], [-2.001, 0.493, 17.9], [-0.649, 4.78, 19.399], [-3.348, 4.781, 19.406], [-6.013, 4.777, 19.416], [-0.679, 1.949, 19.419], [-6.014, 1.946, 19.409], [-3.318, 1.946, 19.423], [-4.675, 3.36, 20.898], [-2.001, 3.373, 20.902], [-7.346, 3.36, 20.891], [-4.677, 0.528, 20.914], [-1.996, 0.52, 20.917], [-7.347, 0.528, 20.906], [-6.016, 4.77, 22.416], [-3.341, 4.772, 22.415], [-0.653, 4.771, 22.414], [-6.016, 1.954, 22.416], [-3.331, 1.952, 22.415], [-0.662, 1.952, 22.415], [-4.671, 3.36, 23.93], [-1.997, 3.372, 23.932], [-7.35, 3.359, 23.94], [-4.677, 0.528, 23.917], [-1.996, 0.518, 23.914], [-7.346, 0.526, 23.925]]}}, {"contact_face": "(100)", "contact_strains_percent": [5.5, -0.6], "area_angstrom2": 68.2, "formula": "As45Co32Ga85", "electron_barrier_eV": 1.02, "hole_barrier_eV": 0.21, "interface_energy_J_per_m2": 0.86, "k_mesh": [6, 2, 1], "largest_force_eV_per_angstrom": 0.051, "relaxation_settled": true, "thickest_mixed_layer_angstrom": 0.0, "contact_atoms": 72, "contact_atoms_over_3.6_angstrom_from_the_semiconductors": 56, "structure_from_the_learned_potential": {"lattice_angstrom": [[0.0, 5.671, 0.0], [-12.029, 0.0, 0.0], [-5.021, 2.817, 43.995]], "species": ["Ga", "Ga", "Ga", "Ga", "Ga", "Ga", "Ga", "Ga", "Co", "Co", "Co", "Co", "Co", "Co", "Co", "Co", "Ga", "Ga", "Ga", "Ga", "Ga", "Ga", "Ga", "Ga", "As", "Ga", "As", "As", "Ga", "Ga", "Ga", "Ga", "Ga", "As", "As", "As", "As", "As", "As", "Ga", "Ga", "Ga", "Ga", "Ga", "Ga", "As", "As", "As", "Ga", "As", "Ga", "As", "Ga", "As", "Ga", "As", "Ga", "As", "Ga", "As", "Ga", "As", "Ga", "As", "Ga", "As", "Ga", "As", "Ga", "As", "Ga", "As", "Ga", "As", "Ga", "As", "Ga", "As", "Ga", "As", "Ga", "As", "Ga", "As", "Ga", "As", "Ga", "As", "Ga", "As", "As", "As", "As", "Ga", "Ga", "Ga", "Ga", "Ga", "Ga", "As", "As", "As", "As", "As", "As", "Ga", "Ga", "Ga", "Ga", "Ga", "As", "As", "Ga", "As", "Ga", "Ga", "Ga", "Ga", "Ga", "Ga", "Ga", "Ga", "Co", "Co", "Co", "Co", "Co", "Co", "Co", "Co", "Ga", "Ga", "Ga", "Ga", "Ga", "Ga", "Ga", "Ga", "Co", "Co", "Co", "Co", "Co", "Co", "Co", "Co", "Ga", "Ga", "Ga", "Ga", "Ga", "Ga", "Ga", "Ga", "Co", "Co", "Co", "Co", "Co", "Co", "Co", "Co"], "cartesian_positions_angstrom": [[-3.997, 2.01, -19.259], [-6.996, 2.01, -19.237], [-0.997, 2.009, -19.238], [-10.012, 4.841, -19.237], [-10.012, 2.001, -19.23], [-3.997, 4.849, -19.219], [-0.97, 4.841, -19.207], [-7.024, 4.841, -19.204], [-2.478, 0.579, -17.874], [-5.517, 0.58, -17.873], [-11.527, 0.623, -17.843], [-8.498, 0.623, -17.841], [-2.486, 3.456, -17.835], [-5.508, 3.455, -17.833], [-8.504, 3.376, -17.808], [-11.522, 3.376, -17.808], [-10.013, 4.862, -16.57], [-3.995, 1.992, -16.576], [-1.083, 2.023, -16.389], [-6.916, 2.023, -16.389], [-10.012, 2.038, -16.354], [-3.998, 4.798, -16.343], [-7.049, 4.811, -16.325], [-0.948, 4.812, -16.327], [-1.956, 1.542, -14.034], [-4.001, 5.74, -14.079], [-6.047, 1.541, -14.035], [-10.015, 1.21, -14.042], [-0.123, 5.54, -14.046], [-7.879, 5.542, -14.042], [-10.018, 2.76, -12.085], [-2.005, 2.897, -12.021], [-6.002, 2.895, -12.02], [-4.003, 4.328, -12.044], [-12.001, 4.218, -12.01], [-8.034, 4.216, -12.01], [-2.002, 1.424, -10.038], [-6.007, 1.423, -10.037], [-10.019, 1.412, -10.026], [-8.019, 5.669, -10.028], [-12.02, 5.67, -10.028], [-4.004, 5.683, -10.014], [-6.012, 2.829, -8.024], [-2.001, 2.829, -8.024], [-10.021, 2.837, -8.022], [-8.013, 4.252, -8.018], [-12.029, 4.252, -8.018], [-4.006, 4.248, -8.018], [0.0, 0.0, -6.015], [-2.005, 1.418, -6.015], [-8.019, 0.0, -6.015], [-10.024, 1.418, -6.015], [-4.01, 0.0, -6.015], [-6.015, 1.418, -6.015], [-10.024, 2.835, -4.01], [0.0, 4.253, -4.01], [-6.015, 2.835, -4.01], [-8.019, 4.253, -4.01], [-2.005, 2.835, -4.01], [-4.01, 4.253, -4.01], [-8.019, 0.0, -2.005], [-10.024, 1.418, -2.005], [-4.01, 0.0, -2.005], [-6.015, 1.418, -2.005], [0.0, 0.0, -2.005], [-2.005, 1.418, -2.005], [-6.015, 2.835, 0.0], [-8.019, 4.253, 0.0], [-2.005, 2.835, 0.0], [-4.01, 4.253, 0.0], [-10.024, 2.835, 0.0], [-12.029, 4.253, 0.0], [-4.01, 0.0, 2.005], [-6.015, 1.418, 2.005], [0.0, 0.0, 2.005], [-2.005, 1.418, 2.005], [-8.019, 0.0, 2.005], [-10.024, 1.418, 2.005], [-2.005, 2.835, 4.01], [-4.01, 4.253, 4.01], [-10.024, 2.835, 4.01], [-12.029, 4.253, 4.01], [-6.015, 2.835, 4.01], [-8.019, 4.253, 4.01], [0.0, 0.0, 6.015], [-2.005, 1.418, 6.015], [-8.019, 0.0, 6.015], [-10.024, 1.418, 6.015], [-4.01, 0.0, 6.015], [-6.015, 1.418, 6.015], [-4.009, 4.25, 8.018], [-12.031, 4.247, 8.018], [-8.024, 4.25, 8.018], [-6.016, 2.835, 8.023], [-10.025, 2.827, 8.025], [-2.008, 2.827, 8.025], [-12.032, 5.679, 10.014], [-4.017, 5.666, 10.029], [-8.018, 5.666, 10.028], [-6.018, 1.407, 10.027], [-2.006, 1.42, 10.038], [-10.029, 1.419, 10.038], [-4.035, 4.212, 12.01], [-8.004, 4.213, 12.009], [-0.004, 4.321, 12.044], [-2.004, 2.891, 12.022], [-10.035, 2.891, 12.022], [-6.019, 2.759, 12.084], [-8.155, 5.539, 14.041], [-3.888, 5.534, 14.042], [-6.019, 1.206, 14.039], [-2.049, 1.529, 14.034], [-0.005, 5.731, 14.074], [-9.995, 1.536, 14.038], [-8.973, 4.795, 16.317], [-3.049, 4.795, 16.319], [-12.024, 4.779, 16.333], [-6.01, 2.021, 16.353], [-2.914, 2.005, 16.388], [-9.108, 2.005, 16.391], [-12.022, 1.97, 16.567], [-6.009, 4.844, 16.569], [-7.522, 3.36, 17.808], [-4.499, 3.358, 17.81], [-1.505, 3.436, 17.831], [-10.517, 3.438, 17.833], [-4.496, 0.606, 17.841], [-7.524, 0.604, 17.843], [-1.515, 0.562, 17.87], [-10.505, 0.562, 17.872], [-3.02, 4.823, 19.202], [-9.0, 4.822, 19.203], [-12.026, 4.83, 19.216], [-6.01, 1.983, 19.227], [-6.01, 4.822, 19.235], [-2.994, 1.99, 19.235], [-9.026, 1.991, 19.235], [-12.026, 1.992, 19.254], [-7.514, 3.405, 20.611], [-4.506, 3.404, 20.612], [-1.503, 3.413, 20.619], [-10.52, 3.413, 20.618], [-7.515, 0.57, 20.631], [-4.504, 0.57, 20.632], [-1.504, 0.565, 20.639], [-10.519, 0.565, 20.638], [-9.015, 4.824, 21.992], [-6.01, 4.824, 21.995], [-3.005, 4.823, 21.995], [-12.024, 4.825, 21.997], [-9.018, 1.99, 21.996], [-6.007, 1.988, 21.996], [-3.002, 1.989, 21.996], [-12.028, 1.989, 22.0], [-7.51, 3.4, 23.353], [-4.509, 3.406, 23.359], [-1.498, 3.406, 23.362], [-10.525, 3.401, 23.354], [-7.51, 0.578, 23.373], [-4.507, 0.569, 23.379], [-1.501, 0.57, 23.381], [-10.524, 0.578, 23.375]]}, "structure_relaxed_in_r2scan": {"lattice_angstrom": [[0.0, 5.671, 0.0], [-12.029, 0.0, 0.0], [-5.02, 2.818, 44.025]], "species": ["Ga", "Ga", "Ga", "Ga", "Ga", "Ga", "Ga", "Ga", "Co", "Co", "Co", "Co", "Co", "Co", "Co", "Co", "Ga", "Ga", "Ga", "Ga", "Ga", "Ga", "Ga", "Ga", "As", "Ga", "As", "As", "Ga", "Ga", "Ga", "Ga", "Ga", "As", "As", "As", "As", "As", "As", "Ga", "Ga", "Ga", "Ga", "Ga", "Ga", "As", "As", "As", "Ga", "As", "Ga", "As", "Ga", "As", "Ga", "As", "Ga", "As", "Ga", "As", "Ga", "As", "Ga", "As", "Ga", "As", "Ga", "As", "Ga", "As", "Ga", "As", "Ga", "As", "Ga", "As", "Ga", "As", "Ga", "As", "Ga", "As", "Ga", "As", "Ga", "As", "Ga", "As", "Ga", "As", "As", "As", "As", "Ga", "Ga", "Ga", "Ga", "Ga", "Ga", "As", "As", "As", "As", "As", "As", "Ga", "Ga", "Ga", "Ga", "Ga", "As", "As", "Ga", "As", "Ga", "Ga", "Ga", "Ga", "Ga", "Ga", "Ga", "Ga", "Co", "Co", "Co", "Co", "Co", "Co", "Co", "Co", "Ga", "Ga", "Ga", "Ga", "Ga", "Ga", "Ga", "Ga", "Co", "Co", "Co", "Co", "Co", "Co", "Co", "Co", "Ga", "Ga", "Ga", "Ga", "Ga", "Ga", "Ga", "Ga", "Co", "Co", "Co", "Co", "Co", "Co", "Co", "Co"], "cartesian_positions_angstrom": [[-3.991, 2.019, -19.269], [-6.99, 2.02, -19.23], [-1.022, 2.004, -19.23], [-10.009, 4.847, -19.252], [-10.01, 1.996, -19.224], [-3.994, 4.844, -19.221], [-0.968, 4.852, -19.203], [-7.041, 4.837, -19.207], [-2.504, 0.57, -17.856], [-5.518, 0.574, -17.867], [-11.533, 0.638, -17.833], [-8.471, 0.635, -17.83], [-2.467, 3.475, -17.831], [-5.513, 3.477, -17.829], [-8.521, 3.363, -17.8], [-11.527, 3.363, -17.809], [-10.022, 4.854, -16.628], [-4.005, 2.018, -16.621], [-1.11, 2.026, -16.384], [-6.877, 2.032, -16.382], [-10.023, 2.03, -16.34], [-4.002, 4.801, -16.337], [-7.068, 4.809, -16.332], [-0.911, 4.803, -16.329], [-1.96, 1.554, -14.031], [-4.001, 5.706, -14.076], [-6.045, 1.551, -14.03], [-10.02, 1.185, -14.045], [-0.166, 5.516, -14.038], [-7.843, 5.518, -14.04], [-10.019, 2.741, -12.073], [-2.006, 2.9, -12.001], [-6.0, 2.9, -12.001], [-4.004, 4.334, -12.018], [-11.996, 4.21, -11.999], [-8.041, 4.21, -12.001], [-2.002, 1.423, -10.032], [-6.008, 1.424, -10.031], [-10.02, 1.415, -10.014], [-8.023, 5.673, -10.022], [-12.016, 5.672, -10.021], [-4.005, 5.689, -9.995], [-6.015, 2.832, -8.02], [-1.999, 2.832, -8.021], [-10.021, 2.846, -8.016], [-8.013, 4.256, -8.017], [-12.03, 4.256, -8.017], [-4.007, 4.247, -8.013], [0.0, 0.0, -6.015], [-2.005, 1.418, -6.015], [-8.019, 0.0, -6.015], [-10.024, 1.418, -6.015], [-4.01, 0.0, -6.015], [-6.015, 1.418, -6.015], [-10.024, 2.835, -4.01], [0.0, 4.253, -4.01], [-6.015, 2.835, -4.01], [-8.019, 4.253, -4.01], [-2.005, 2.835, -4.01], [-4.01, 4.253, -4.01], [-8.019, 0.0, -2.005], [-10.024, 1.418, -2.005], [-4.01, 0.0, -2.005], [-6.015, 1.418, -2.005], [0.0, 0.0, -2.005], [-2.005, 1.418, -2.005], [-6.015, 2.835, 0.0], [-8.019, 4.253, 0.0], [-2.005, 2.835, 0.0], [-4.01, 4.253, 0.0], [-10.024, 2.835, 0.0], [-12.029, 4.253, 0.0], [-4.01, 0.0, 2.005], [-6.015, 1.418, 2.005], [0.0, 0.0, 2.005], [-2.005, 1.418, 2.005], [-8.019, 0.0, 2.005], [-10.024, 1.418, 2.005], [-2.005, 2.835, 4.01], [-4.01, 4.253, 4.01], [-10.024, 2.835, 4.01], [-12.029, 4.253, 4.01], [-6.015, 2.835, 4.01], [-8.019, 4.253, 4.01], [0.0, 0.0, 6.015], [-2.005, 1.418, 6.015], [-8.019, 0.0, 6.015], [-10.024, 1.418, 6.015], [-4.01, 0.0, 6.015], [-6.015, 1.418, 6.015], [-4.008, 4.254, 8.015], [-12.03, 4.245, 8.011], [-8.024, 4.253, 8.015], [-6.016, 2.845, 8.015], [-10.022, 2.83, 8.02], [-2.009, 2.831, 8.02], [-12.031, 5.686, 9.992], [-4.02, 5.67, 10.019], [-8.013, 5.669, 10.019], [-6.017, 1.411, 10.012], [-2.005, 1.42, 10.028], [-10.028, 1.419, 10.029], [-4.039, 4.204, 11.996], [-7.994, 4.204, 11.995], [-0.002, 4.328, 12.013], [-1.998, 2.895, 11.998], [-10.034, 2.895, 11.999], [-6.017, 2.736, 12.07], [-8.193, 5.509, 14.034], [-3.84, 5.511, 14.033], [-6.018, 1.176, 14.038], [-2.042, 1.542, 14.023], [0.002, 5.696, 14.07], [-9.988, 1.547, 14.028], [-8.939, 4.789, 16.322], [-3.068, 4.793, 16.322], [-12.03, 4.786, 16.328], [-6.021, 2.014, 16.334], [-2.875, 2.018, 16.375], [-9.137, 2.011, 16.381], [-12.031, 2.003, 16.611], [-6.021, 4.838, 16.623], [-7.523, 3.347, 17.801], [-4.515, 3.348, 17.791], [-1.514, 3.462, 17.82], [-10.499, 3.46, 17.824], [-4.467, 0.618, 17.821], [-7.534, 0.622, 17.826], [-1.513, 0.558, 17.857], [-10.534, 0.554, 17.85], [-3.038, 4.822, 19.198], [-8.996, 4.835, 19.194], [-12.025, 4.826, 19.213], [-6.004, 1.979, 19.214], [-6.004, 4.831, 19.243], [-2.987, 2.002, 19.221], [-9.051, 1.989, 19.22], [-12.022, 2.003, 19.26], [-7.517, 3.401, 20.607], [-4.51, 3.401, 20.613], [-1.507, 3.422, 20.622], [-10.514, 3.422, 20.622], [-7.515, 0.58, 20.62], [-4.497, 0.578, 20.626], [-1.508, 0.564, 20.637], [-10.527, 0.565, 20.635], [-9.011, 4.83, 22.0], [-6.013, 4.824, 22.004], [-3.012, 4.824, 22.008], [-12.024, 4.829, 22.011], [-9.02, 1.99, 22.002], [-6.005, 1.992, 22.007], [-3.003, 1.992, 22.009], [-12.032, 1.992, 22.012], [-7.517, 3.398, 23.377], [-4.512, 3.412, 23.392], [-1.493, 3.415, 23.39], [-10.525, 3.401, 23.38], [-7.503, 0.586, 23.39], [-4.515, 0.565, 23.403], [-1.508, 0.566, 23.402], [-10.524, 0.585, 23.396]]}}], "notes_on_the_results": {"notes": ["the search could add or remove atoms at the chemical potentials given, as if from a reservoir, and the interface energy includes what that gained; had the two crystals been their only source, with pure elements left over, the same cells would give 0.97 J/m², or less if those elements reacted in turn", "the calculated gap is 0.2 to 0.4 eV narrower than the measured one", "the learned potential has no spin; in r²SCAN the moments were started parallel, and some may have turned over; no other start was tried, though another order may lie lower, and the real crystal may be antiferromagnetic or nonmagnetic"]}, "run_times": ["structure search with the learned potential PET-MAD, 4 runs (104 to 162 atoms): 409 to 750 s each on 16 vCPUs (AMD EPYC, Intel Xeon).", "r²SCAN relaxation in our DFT code, 4 runs (104 to 162 atoms): 174 to 3,363 s each on 16 vCPUs (AMD EPYC, Intel Xeon).", "r²SCAN single point in our DFT code (104 atoms): 11,061 s on 16 vCPUs (Intel Xeon).", "r²SCAN single point in our DFT code, 3 runs (114 to 162 atoms): 656 to 1,280 s each on 60 vCPUs (AMD EPYC, Intel Xeon).", "r²SCAN relaxation of the bulk contact, strained and unstrained, in our DFT code, 4 runs (2 atoms): 43 to 53 s each on 4 vCPUs (AMD EPYC)."]}